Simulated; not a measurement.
{"title": "Co-reactant's ligand exchange, on α-cristobalite SiO₂(101) with 4.9 single silanols per nm²: first Zr(NEtMe)₄ binds at O–H and loses NEtMe as HNEtMe; then H₂O replaces the grafted group's NEtMe with OH, releasing HNEtMe (twice); and in this step H₂O replaces the grafted group's NEtMe with OH, releasing HNEtMe", "sort": "co-reactant's ligand exchange", "process": "Steps of this sort occur in a co-reactant's half-cycle of atomic layer deposition. These molecules and this surface are one of many combinations that were calculated for comparison, and need not be a working process.", "equation": "O–Zr(NEtMe)(OH)₂* + H₂O → O–Zr(OH)₃* + HNEtMe", "notation": "A star marks what is bound to the surface. The atoms before a grafted atom count the surface's hydrogens that its ligands have taken, and it may be bonded to more. NEtMe is ethylmethylamido.", "surface": "α-cristobalite SiO₂(101) with 4.9 single silanols per nm², carrying the product of O–H* + Zr(NEtMe)₄ → O–Zr(NEtMe)₃* + HNEtMe, and then of O–Zr(NEtMe)₃* + H₂O → O–Zr(NEtMe)₂(OH)* + HNEtMe, and then of O–Zr(NEtMe)₂(OH)* + H₂O → O–Zr(NEtMe)(OH)₂* + HNEtMe. Its Zr atom is bonded to one O and one OH of the face's own", "molecules": ["Zr(NEtMe)₄, tetrakis(ethylmethylamido)zirconium (TEMAZ)", "H₂O, water", "HNEtMe, ethylmethylamine"], "series": [{"series": "on α-cristobalite SiO₂(101) with 4.9 single silanols per nm²: first M(NEtMe)₄ binds at O–H and loses NEtMe as HNEtMe; then H₂O replaces the grafted group's NEtMe with OH, releasing HNEtMe (twice); and in this step H₂O replaces the grafted group's NEtMe with OH, releasing HNEtMe", "what_changes": "the central atom M", "here": "Zr"}, {"series": "on α-cristobalite SiO₂(101) with 4.9 single silanols per nm²: first ZrL₄ binds at O–H and loses L as HL; then H₂O replaces the grafted group's L with OH, releasing HL (twice); and in this step H₂O replaces the grafted group's L with OH, releasing HL", "what_changes": "the ligand L", "here": "NEtMe"}, {"series": "on α-cristobalite SiO₂(101) with 4.9 single silanols per nm²: H₂O replaces one NEtMe of grafted Zr(NEtMe)₄ after another", "what_changes": "the number of ligands already replaced", "here": 2}], "method": {"slab": "The slab was cut from the bulk crystal, with two sheets of tetrahedra. Its lowest layers are held at the bulk's places, and their cut bonds are capped with H. Its top was annealed with the learned potential PET-MAD-S 1.6, and r²SCAN+rVV10 then chose among several forms. The cell has r²SCAN+rVV10's own lattice constants. For this record DFT relaxed all but the 40 held atoms of the slab's 128 (ZrSi₃₂C₃H₂₅NO₆₆), in a periodic cell of 12.86 by 12.86 Å at 99° (1.63 nm²) that is 27.5 Å high. Any DFT that went into making the slab beforehand, as for its lattice constants, was done in our DFT code, another plane-wave PAW code.", "dft": "Plane-wave PAW DFT in VASP 6.6.1, with a cutoff of 500 eV, the Γ point alone, Gaussian smearing of 0.01 eV and a dipole correction. Each gas is one molecule in a box, at the same cutoff. The PAW datasets are VASP's C_GW_new, H_GW, N_GW_new, O_GW_new, Si and Zr_sv_GW, whose projectors are applied in real space on slabs. Structures were converged on r²SCAN+rVV10's own forces, to 0.03 eV/Å unless a doubt says otherwise, by our optimiser, in which a learned potential only chooses the next point. Each energy is then a single point from a fresh start, with its total moment held at a whole number. Where a closed shell on a slab had orbitals that polarise easily, or a narrow gap, a start with opposed moments was tried too, and a triplet if that won, if the gap was narrow or, in r²SCAN+rVV10, if one atom had filled and empty levels close together. A molecule with a small gap was tried at other total moments. Other methods began from r²SCAN+rVV10's moments, and on a slab kept an open shell's total. The lowest state is given, and that search can miss a lower one. The values in HSE06-D3(BJ), rev-vdW-DF2 and RPBE are such single points on r²SCAN+rVV10's structures, and not those methods' own minima or saddles. RPBE has no dispersion term, so can put a state that dispersion binds, as it does a large adsorbed molecule, far too high. Short launches in RPBE start each run, seed its spins, and print the charges of r²SCAN+rVV10's orbitals, which they then hold still. Their energies and forces, of which VASP can warn, aren't used.", "search": "Paths were searched with the potential PET-MAD (PET-MAD-S 1.6, learned from r²SCAN without spin), with D3(BJ) added. From 3 choices of reacting atoms it relaxed 207 poses with the bonds half made, tried to climb from 32 of them to saddles, and drove the bonds from 20 other starts, and found 32 paths, repeats included. The choices were of these sorts: at the grafted Zr, with the molecule's hydrogen going straight to the NEtMe; at the grafted Zr, with the molecule's proton passed on by an OH bonded to one Si; at the grafted Zr, with the molecule's proton passed on by an OH bonded to one Si and one Zr. A second learned potential made 165 further searches for saddles and relaxed 200 poses of the adsorbed gas. 3 of the lowest paths were then tried in DFT. The record gives one that runs downhill from the gas if there is one, and otherwise the lowest, preferring those without side reactions. Each saddle has a negative curvature in DFT, and was followed down on both sides. A lower path, or another reaction altogether, may exist. Any barrier between the gas and the path's start wasn't searched for in DFT.", "zero_point_terms": "They are harmonic, from the vibrations of 19 atoms at and around the reacting bonds, with all the others held. Each is for r²SCAN+rVV10's own states, and needn't suit a method whose value is between others. None is given for a value whose free molecule isn't wholly among those atoms. DFT's are from central differences of 0.03 Å, which soften the turning of an X–H, so that a free H₂'s or HF's reads up to about 200i cm⁻¹. "}, "known_errors": ["This sort of step missed our check against measurements. Against 4 measured apparent activation energies, of silanes with silica's OH and of water with Al–CH₃, with zero-point terms added, r²SCAN+rVV10 was off by 0.27 eV on average (31% of their mean size), and too low in 2. On the same structures the error was 0.26 eV (30%) in HSE06-D3(BJ), 0.28 eV (33%) in rev-vdW-DF2, 0.48 eV (56%) in RPBE. Of 5 differences over 0.3 eV between those cases, r²SCAN+rVV10 had the right sign in 3, and was off by 0.45 eV (55%) on average. One reference was measured in supercritical CO₂, and one is our slope through two measured rates. No barrier of a metal precursor, or on a nitride, was checked. As a rough test of energies, one molecule's ligand exchanges in r²SCAN+rVV10 released this share of a whole cycle's measured heat, which includes the film's condensation: 72% for Al₂O₃. These checks, and any counts of repeated searches, are from calculations in our DFT code, another code. On our DFT code's structures for 81 cases, VASP's barriers and energies differed from that code's by a mean 0.016 eV in r²SCAN+rVV10 (1.4% of their mean size), by 0.009 eV or less in HSE06-D3(BJ) and RPBE (under 1%), and by 0.031 eV in rev-vdW-DF2 (3%). In the 38 quickest of 64 cases that were repeated whole, r²SCAN+rVV10's values differed by a median 0.013 eV (1%). But three of those searches ended with another path or site, and had values up to fourfold, or 1.5 eV, apart.", "In 97 random steps of this kind, searched with one potential, a second search with twice the tries found a path more than 0.1 eV lower, or one with no barrier, in 16, where barriers averaged 0.9 eV. Three slower ones hadn't ended, and neither search can find a mechanism that wasn't among its routes.", "In our DFT code, a finer k-mesh moved barriers and reaction energies by under 0.01 eV on average (under 1%), and by 0.17 eV at most.", "Energies are electronic ones, extrapolated to no smearing, with no zero-point, thermal or entropy terms and no spin–orbit coupling. They hold for this slab and coverage, and the slab's size wasn't varied for this case."], "reacting_bonds": {"site_and_mechanism": "at the grafted Zr, with the molecule's hydrogen going straight to the NEtMe", "bonds_to_form": ["H130–N113", "Zr110–O129"], "bonds_to_break": ["O129–H130"], "bonds_free_to_break_or_stay": ["Zr110–N113"]}, "outcome": "One saddle was found on the path. The path's largest rise is from the path's end to the products apart.", "values": [{"quantity": "barrier", "definition": "The energy of the saddle less that of the adsorbed complex. The path itself starts 0.14 eV above the latter, and no barrier between those two was calculated.", "eV": {"r²SCAN+rVV10": 0.17, "HSE06-D3(BJ)": 0.15, "rev-vdW-DF2": 0.13, "RPBE": 0.19}, "agreement": "The slab's 3 methods with dispersion span 0.04 eV, or 24% of r²SCAN+rVV10's value.", "zero_point_term_to_add_eV": {"r²SCAN+rVV10": -0.07}}, {"quantity": "saddle's energy from the gas", "definition": "The energy of the saddle less that of the reactants apart. It's negative where the saddle lies below the gas's level.", "eV": {"r²SCAN+rVV10": -0.58, "HSE06-D3(BJ)": -0.45, "rev-vdW-DF2": -0.5, "RPBE": 0.11}, "agreement": "The slab's 3 methods with dispersion agree on the sign, and span 0.13 eV, or 22% of r²SCAN+rVV10's value. RPBE, without dispersion, has the opposite sign to r²SCAN+rVV10.", "zero_point_term_to_add_eV": {"r²SCAN+rVV10": 0.01}}, {"quantity": "reverse barrier", "definition": "The energy of the saddle less that of the path's end.", "eV": {"r²SCAN+rVV10": 1.07, "HSE06-D3(BJ)": 1.04, "rev-vdW-DF2": 1.02, "RPBE": 0.87}, "agreement": "The slab's 3 methods with dispersion span 0.05 eV, or 5% of r²SCAN+rVV10's value.", "zero_point_term_to_add_eV": {"r²SCAN+rVV10": -0.14}}, {"quantity": "largest rise", "definition": "Each method's own largest rise from one state to a later one, between the reactants and the products, among the states that it calculated. In r²SCAN+rVV10 it's from the path's end to the products apart.", "eV": {"r²SCAN+rVV10": 1.1, "HSE06-D3(BJ)": 1.0, "rev-vdW-DF2": 0.99, "RPBE": 0.19}, "agreement": "The slab's 3 methods with dispersion span 0.11 eV, or 10% of r²SCAN+rVV10's value."}, {"quantity": "adsorption energy", "definition": "The energy of the adsorbed complex less that of the reactants apart. It's negative where the gas binds, before it reacts. Only places near the reacting sites were searched.", "eV": {"r²SCAN+rVV10": -0.75, "HSE06-D3(BJ)": -0.6, "rev-vdW-DF2": -0.63, "RPBE": -0.08}, "agreement": "The slab's 3 methods with dispersion agree on the sign, and span 0.15 eV, or 20% of r²SCAN+rVV10's value. RPBE, without dispersion, has the same sign as r²SCAN+rVV10.", "zero_point_term_to_add_eV": {"r²SCAN+rVV10": 0.09}}, {"quantity": "reaction energy", "definition": "The energy of the products apart less that of the reactants apart. It's negative where the step releases energy. The surface after was relaxed from this path's end, and may not be in its lowest form.", "eV": {"r²SCAN+rVV10": -0.55, "HSE06-D3(BJ)": -0.49, "rev-vdW-DF2": -0.52, "RPBE": -0.73}, "agreement": "The slab's 3 methods with dispersion agree on the sign, and span 0.06 eV, or 11% of r²SCAN+rVV10's value. RPBE, without dispersion, has the same sign as r²SCAN+rVV10."}, {"quantity": "reaction energy before anything leaves", "definition": "The energy of the path's end less that of the reactants apart.", "eV": {"r²SCAN+rVV10": -1.65, "HSE06-D3(BJ)": -1.49, "rev-vdW-DF2": -1.51, "RPBE": -0.75}, "agreement": "The slab's 3 methods with dispersion agree on the sign, and span 0.16 eV, or 10% of r²SCAN+rVV10's value. RPBE, without dispersion, has the same sign as r²SCAN+rVV10.", "zero_point_term_to_add_eV": {"r²SCAN+rVV10": 0.15}}, {"quantity": "desorption energy of what leaves", "definition": "The energy of the products apart less that of the path's end. It includes the surface's relaxation afterwards, and no barrier to it was searched for.", "eV": {"r²SCAN+rVV10": 1.1, "HSE06-D3(BJ)": 1.0, "rev-vdW-DF2": 0.99, "RPBE": 0.02}, "agreement": "The slab's 3 methods with dispersion agree on the sign, and span 0.11 eV, or 10% of r²SCAN+rVV10's value."}], "rate_constants": {"about": "log₁₀ of rates in s⁻¹ over one saddle at one site, by harmonic transition-state theory. Each takes its method's energies, and r²SCAN+rVV10's quantum vibrations of the atoms that the zero-point terms cover, with those under 50 cm⁻¹ raised to that. The spread is that of the methods with dispersion. It isn't the whole error, since tunnelling, other paths, anharmonic motion and the other atoms' entropy are left out. None is given where a barrier is too low for the theory, or from a molecule that the method binds by under 3kT. They haven't been checked against measurements, and aren't rates of growth or etching.", "tables": [{"of": "From the adsorbed complex over the saddle. The molecule can desorb instead, so this doesn't rank gases by how readily they react. Another stretch of the step rises by more than this barrier, so the whole step can be slower.", "rates": [{"celsius": 100, "log10_per_second": {"r²SCAN+rVV10": 10.7, "HSE06-D3(BJ)": 10.9, "rev-vdW-DF2": 11.3, "RPBE": null}, "spread_in_decades": 0.6}, {"celsius": 200, "log10_per_second": {"r²SCAN+rVV10": 10.9, "HSE06-D3(BJ)": 11.1, "rev-vdW-DF2": 11.4, "RPBE": null}, "spread_in_decades": 0.5}, {"celsius": 300, "log10_per_second": {"r²SCAN+rVV10": 11.1, "HSE06-D3(BJ)": 11.2, "rev-vdW-DF2": 11.4, "RPBE": null}, "spread_in_decades": 0.3}, {"celsius": 400, "log10_per_second": {"r²SCAN+rVV10": 11.2, "HSE06-D3(BJ)": 11.3, "rev-vdW-DF2": 11.5, "RPBE": null}, "spread_in_decades": 0.3}]}, {"of": "Backwards from the path's end over the saddle. The molecule can desorb instead, so this doesn't rank gases by how readily they react.", "rates": [{"celsius": 100, "log10_per_second": {"r²SCAN+rVV10": 0.3, "HSE06-D3(BJ)": 0.8, "rev-vdW-DF2": 1.1, "RPBE": null}, "spread_in_decades": 0.8}, {"celsius": 200, "log10_per_second": {"r²SCAN+rVV10": 3.1, "HSE06-D3(BJ)": 3.4, "rev-vdW-DF2": 3.6, "RPBE": null}, "spread_in_decades": 0.5}, {"celsius": 300, "log10_per_second": {"r²SCAN+rVV10": 4.8, "HSE06-D3(BJ)": 5.1, "rev-vdW-DF2": 5.3, "RPBE": null}, "spread_in_decades": 0.5}, {"celsius": 400, "log10_per_second": {"r²SCAN+rVV10": 6.1, "HSE06-D3(BJ)": 6.3, "rev-vdW-DF2": 6.5, "RPBE": null}, "spread_in_decades": 0.4}]}]}, "notes": ["A separate search over sites and conformers found no product of this equation alone that lies more than 0.05 eV below this path's.", "HSE06-D3(BJ)'s exact exchange is on VASP's coarser grid (PRECFOCK = Fast). "], "states": {"about": "All of these are r²SCAN+rVV10's, unless a key names another method. An atom's number is its place in the cell, and a bonded neighbour is any atom within about 1.3 times the sum of the covalent radii, which at a saddle can be a mere contact. Energies count from the surface before the step, with any arriving gas far away. An imaginary wavenumber is from DFT's curvature along a direction that the optimiser's model gave, so its size is roughly a lower limit. Stiff vibrations are the harmonic ones above 1300 cm⁻¹, of the atoms around the reacting bonds alone. A slab's gap and edges are those of the whole thin slab at its k-points, surface states and underside included, so they aren't the material's own. Where a molecule has no bound empty level, its LUMO is a state of its box. The dipole is the whole cell's, and is positive where its positive end is on top. Bader's charges are from VASP's smooth valence density, in basins that critic2 found, and in tests lay up to 0.23 e from those of our DFT code (about 6% of Si's, and 10% of H's). ", "in_order": [{"state": "the surface before the step", "is": "a minimum", "lengths_Å": {"Zr110–N113": 2.02}, "bonded_neighbours_Å": {"Zr110": "O98 1.97, O123 2.00, O126 2.05, O103 2.44, N113 2.02", "N113": "C112 1.45, C114 1.46, Zr110 2.02"}, "bader_charges_e": {"Zr110": 2.57, "N113": -1.31}, "gap_eV": {"r²SCAN+rVV10": 4.1, "HSE06-D3(BJ)": 5.03}, "band_edges_from_the_vacuum_eV": {"r²SCAN+rVV10": {"highest_filled": -5.42, "lowest_empty": -1.33}, "HSE06-D3(BJ)": {"highest_filled": -6.07, "lowest_empty": -1.04}}, "dipole_e_Å": 0.46}, {"state": "the arriving gas", "is": "a molecule of H₂O", "lengths_Å": {"O129–H130": 0.96}, "stiff_vibrations_per_cm": [1629, 3778, 3882], "bonded_neighbours_Å": {"O129": "H130 0.96, H131 0.96", "H130": "O129 0.96"}, "bader_charges_e": {"O129": -1.25, "H130": 0.62}, "homo_lumo_gap_eV": {"r²SCAN+rVV10": 7.19, "HSE06-D3(BJ)": 7.95}}, {"state": "the adsorbed complex", "is": "a minimum off the path, the lowest that was found with the gas whole, which may lie at another site", "energy_eV": -0.75, "lengths_Å": {"O129–H130": 0.96, "O129–Zr110": 2.38, "H131–Zr110": 2.77}, "bonded_neighbours_Å": {"Zr110": "O98 1.98, O123 2.07, O126 2.07, O129 2.38, O103 2.49, N113 2.02", "O129": "H130 0.96, H131 0.97, Zr110 2.38", "H130": "O129 0.96", "H131": "O129 0.97"}, "bader_charges_e": {"Zr110": 2.6, "O129": -1.3, "H130": 0.65, "H131": 0.69, "sum over the atoms from the gas": 0.04}, "gap_eV": {"r²SCAN+rVV10": 3.98, "HSE06-D3(BJ)": 4.7}, "dipole_e_Å": 0.58}, {"state": "the path's start", "is": "a minimum", "energy_eV": -0.61, "lengths_Å": {"H130–N113": 1.97, "Zr110–O129": 2.46, "O129–H130": 0.99, "Zr110–N113": 2.08}}, {"state": "the saddle", "is": "a saddle", "energy_eV": -0.58, "lengths_Å": {"H130–N113": 1.48, "Zr110–O129": 2.36, "O129–H130": 1.11, "Zr110–N113": 2.16}, "angles_deg": {"O129–H130–N113": 146, "Zr110–N113–H130": 75, "H130–O129–Zr110": 72, "N113–Zr110–O129": 66}, "imaginary_wavenumber_per_cm": 414, "bonded_neighbours_Å": {"Zr110": "O98 1.96, O123 2.00, O126 2.04, O129 2.36, O103 2.45, N113 2.16, H130 2.28", "N113": "C114 1.46, C112 1.47, Zr110 2.16", "O129": "H131 0.96, H130 1.11, Zr110 2.36", "H130": "O129 1.11, Zr110 2.28"}, "bader_charges_e": {"Zr110": 2.65, "N113": -1.29, "O129": -1.32, "H130": 0.6}, "gap_eV": {"r²SCAN+rVV10": 3.87, "HSE06-D3(BJ)": 4.94}, "dipole_e_Å": 0.58}, {"state": "the path's end", "is": "a minimum", "energy_eV": -1.65, "lengths_Å": {"H130–N113": 1.02, "Zr110–O129": 2.01, "O129–H130": 2.43, "Zr110–N113": 2.36}, "bonded_neighbours_Å": {"Zr110": "O129 2.01, O98 2.01, O123 2.03, O126 2.07, O103 2.37, N113 2.36", "N113": "H130 1.02, C114 1.48, C112 1.49, Zr110 2.36", "O129": "H131 0.96, Zr110 2.01", "H130": "N113 1.02"}, "bader_charges_e": {"Zr110": 2.69, "N113": -1.2, "O129": -1.32, "H130": 0.43}, "gap_eV": {"r²SCAN+rVV10": 5.76, "HSE06-D3(BJ)": 6.92}, "dipole_e_Å": 0.77}, {"state": "the surface after the step", "is": "a minimum", "lengths_Å": {"Zr110–O129": 1.92}, "stiff_vibrations_per_cm": [3705, 3798, 3842, 3910], "bonded_neighbours_Å": {"Zr110": "O129 1.92, O98 1.96, O123 2.00, O126 2.05, O103 2.40", "O129": "H131 0.96, Zr110 1.92"}, "bader_charges_e": {"Zr110": 2.67, "O129": -1.28}, "gap_eV": {"r²SCAN+rVV10": 6.4, "HSE06-D3(BJ)": 7.46}, "band_edges_from_the_vacuum_eV": {"r²SCAN+rVV10": {"highest_filled": -7.67, "lowest_empty": -1.28}, "HSE06-D3(BJ)": {"highest_filled": -8.61, "lowest_empty": -1.14}}, "dipole_e_Å": 0.37}, {"state": "the leaving gas", "is": "a molecule of C₃H₉N", "lengths_Å": {"H130–N113": 1.01}, "bonded_neighbours_Å": {"N113": "H130 1.01, C114 1.45, C112 1.46", "H130": "N113 1.01"}, "bader_charges_e": {"N113": -1.14, "H130": 0.39}, "homo_lumo_gap_eV": {"r²SCAN+rVV10": 5.14, "HSE06-D3(BJ)": 5.59}}]}, "structures": {"about": "Positions in Å of the reacting groups and the atoms that hold them, with the vacuum along +z. The slab is periodic in its plane, so two bonded atoms may be printed a cell apart. The minima and saddles are r²SCAN+rVV10's.", "the path's start": "O98 1.58 11.20 13.75; O103 4.75 11.67 14.23; Zr110 2.59 11.31 15.44; C111 -0.99 12.29 16.13; C112 0.01 11.77 17.15; N113 0.96 10.79 16.61; C114 0.31 9.53 16.23; H115 -1.66 11.50 15.77; H116 -0.47 12.71 15.27; H117 -1.62 13.08 16.57; H118 0.59 12.62 17.55; H119 -0.53 11.32 18.01; H120 1.06 8.81 15.89; H121 -0.41 9.66 15.42; H122 -0.22 9.09 17.08; O123 2.73 13.30 15.67; O126 3.65 9.56 15.50; O129 3.39 11.29 17.77; H130 2.45 10.97 17.87; H131 3.43 12.16 18.19", "the saddle": "O98 1.60 11.21 13.77; O103 4.74 11.66 14.22; Zr110 2.64 11.31 15.43; C111 -1.05 12.02 15.82; C112 -0.10 11.66 16.96; N113 0.93 10.68 16.60; C114 0.38 9.37 16.27; H115 -1.63 11.16 15.48; H116 -0.49 12.41 14.96; H117 -1.76 12.79 16.14; H118 0.40 12.57 17.31; H119 -0.69 11.27 17.81; H120 1.18 8.64 16.16; H121 -0.19 9.38 15.33; H122 -0.29 9.02 17.07; O123 2.71 13.30 15.67; O126 3.69 9.57 15.50; O129 3.10 11.12 17.74; H130 2.05 10.82 17.58; H131 3.12 11.89 18.31", "the path's end": "O98 1.60 11.21 13.81; O103 4.73 11.66 14.22; Zr110 2.75 11.29 15.46; C111 -0.92 11.88 15.81; C112 -0.19 11.10 16.89; N113 0.86 10.19 16.36; C114 0.29 9.08 15.57; H115 -1.51 11.22 15.17; H116 -0.24 12.45 15.19; H117 -1.62 12.58 16.28; H118 0.32 11.79 17.57; H119 -0.90 10.52 17.49; H120 1.10 8.41 15.26; H121 -0.20 9.47 14.67; H122 -0.44 8.51 16.15; O123 2.60 13.32 15.49; O126 3.77 9.49 15.45; O129 3.17 11.34 17.43; H130 1.32 9.79 17.17; H131 3.07 11.98 18.13"}, "run_times": ["search for the lowest product with the learned potential PET-MAD and D3(BJ), 4 runs (131 to 161 atoms): 401 to 1,404 s each on 16 vCPUs (AMD EPYC, Intel Xeon).", "first guesses at the step's saddles with the learned potential PET-MAD and D3(BJ), 4 runs (131 to 161 atoms): 522 to 891 s each on 16 vCPUs (AMD EPYC, Intel Xeon).", "relaxations with a learned potential, and not DFT, 5 runs (118 to 148 atoms): 35 to 65 s each on one shared H100.", "checks of the proposed structures with the learned potential PET-MAD and D3(BJ), 5 runs (131 to 161 atoms): 76 to 298 s each on 8 vCPUs (AMD EPYC, Intel Xeon).", "r²SCAN+rVV10 relaxation in VASP, with the learned potential PET-MAD choosing the steps (112 atoms): 765 s on 16 vCPUs (AMD EPYC).", "r²SCAN+rVV10 single point in VASP, after a rough start in RPBE, 28 runs (112 to 148 atoms): 283 to 1,216 s each on 32 vCPUs (AMD EPYC, Intel Xeon).", "r²SCAN+rVV10 relaxation of a molecule in VASP, with the learned potential PET-MAD choosing the steps, 4 runs (3 to 49 atoms): 92 to 4,454 s each on 8 vCPUs (AMD EPYC, Intel Xeon).", "r²SCAN+rVV10 single point of a molecule in VASP, after a rough start in RPBE, 4 runs (3 to 49 atoms): 86 to 6,164 s each on 8 vCPUs (AMD EPYC, Intel Xeon).", "r²SCAN+rVV10 relaxation in VASP, with the learned potential PET-MAD choosing the steps, 24 runs (118 to 148 atoms): 374 to 1,048 s each on 32 vCPUs (AMD EPYC, Intel Xeon).", "search for the step's paths with the learned potential PET-MAD and D3(BJ) (131 atoms): 5,038 s on 16 vCPUs (Intel Xeon).", "searches for saddles and their ends with a learned potential, and not DFT, 3 runs (131 atoms): 45 to 330 s each on one shared H100.", "turning groups about their bonds, with no energies: 4 s on 4 vCPUs (AMD EPYC).", "r²SCAN+rVV10 search for saddles and their ends in VASP, with the learned potential PET-MAD choosing the steps (131 atoms): 4,577 s on 32 vCPUs (AMD EPYC).", "rev-vdW-DF2 single point of a molecule in VASP, after a rough start in RPBE, 2 runs (3 to 13 atoms): 31 to 61 s each on 8 vCPUs (AMD EPYC, Intel Xeon).", "RPBE single point of a molecule in VASP, after a rough start in RPBE, 2 runs (3 to 13 atoms): 17 to 36 s each on 8 vCPUs (AMD EPYC).", "HSE06-D3(BJ) single point of a molecule in VASP, after a rough start in RPBE, 2 runs (3 to 13 atoms): 25 to 59 s each on 8 vCPUs (AMD EPYC).", "rev-vdW-DF2 single point in VASP, after a rough start in RPBE, 5 runs (118 to 131 atoms): 508 to 735 s each on 16 vCPUs (AMD EPYC, Intel Xeon).", "RPBE single point in VASP, after a rough start in RPBE, 5 runs (118 to 131 atoms): 463 to 684 s each on 16 vCPUs (AMD EPYC, Intel Xeon).", "HSE06-D3(BJ) single point in VASP, after a rough start in RPBE, 5 runs (118 to 131 atoms): 499 to 2,503 s each on 32 vCPUs (AMD EPYC, Intel Xeon).", "r²SCAN+rVV10 force constants by finite differences in VASP, 5 runs (118 to 131 atoms): 7,976 to 13,620 s each on 32 vCPUs (AMD EPYC, Intel Xeon).", "r²SCAN+rVV10 force constants by finite differences in VASP, 2 runs (3 to 13 atoms): 363 to 1,826 s each on 8 vCPUs (AMD EPYC, Intel Xeon)."]}